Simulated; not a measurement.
{"formula": "Sc3PtC", "space_group": "Pm-3m", "property": "plasma frequency and Fermi velocity", "method": {"name": "r²SCAN", "program": "The DFT code and BoltzTraP2 26.3.1", "known_error": "In our tests on 28 metals, its plasma frequencies missed the measured ones by 13% in the median and were mostly too high, most of all in the magnets Fe and FeSn, at 1.7 and 2.6 times the measured."}, "notes": ["BoltzTraP2 interpolated the bands from 288 irreducible k-points. The sums over the Fermi surface are at 300 K, without spin–orbit coupling, averaged over magnetic domains. The plasma frequency is Drude's, unscreened. All electrons are taken to have one mean free path λ, which isn't calculated. Correlations that make electrons heavier are left out.", "These are the figures of the magnetic order that is given, and can change much with that order."], "caution": "The crystal's structure or ground state is in some doubt; see the notes after the results.", "values": {"plasma_frequency_eV": 2.71, "rms_fermi_velocity_1e5_m_per_s": 2.39, "resistivity_times_mean_free_path_1e-16_ohm_m2": 19.4}, "structure": {"cell": {"a": 4.427}, "sites": [["Sc", "3c", 0, 0.5, 0.5], ["Pt", "1a", 0, 0, 0], ["C", "1b", 0.5, 0.5, 0.5]], "relaxed_in": "r²SCAN", "starting_structure": "a calculated one from the Alexandria database"}, "ground_state": {"method": "r²SCAN", "program": "dft", "energy_above_hull_meV_per_atom": 85, "magnetic_order": "antiferromagnetic"}, "notes_on_the_results": {"notes": ["On their own k-mesh, these sums have 0.85 states per eV and atom at the Fermi level.", "The remaining notes are on the crystal's structure and ground state.", "Another structure of this formula, one built by analogy with a form of Sc₃AgC, in space group Imma, lies 79 meV per atom below the crystal.", "DFT often gives a metal weak moments that the real one lacks, so this one's may not be real."]}, "run_times": {"this_property": ["r²SCAN single point with band energies, 5 runs (10 atoms, 512 k-points, spin-polarised): from 15 s (bands at 126 k-points) to 46 s (bands at 320 k-points) on 16 vCPUs, summing to 3.0 min.", "BoltzTraP2, band interpolation and Boltzmann transport, 3 runs (10 atoms, 14 bands): from 6 s (56 irreducible k-points) to 7 s (288 irreducible k-points) on 4 vCPUs (Intel Xeon), summing to 20 s.", "Together these used 49 vCPU-minutes."]}}